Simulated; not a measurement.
{"formula": "CoAl", "space_group": "Pm-3m", "property": "optical response and colour of a metal", "method": {"name": "r²SCAN", "program": "dft", "known_error": "In our tests on 21 metals, its reflectance near 633 nm missed the measured one by 4 percentage points in the median, but by 19 to 28 in copper, TiN and AuAl₂, and in an earlier test by 38 in VN."}, "notes": ["The spectrum is that of independent particles, without local fields or spin–orbit coupling. The free electrons' damping isn't calculated, but taken as 0.1 eV. The transitions between bands are smeared by 0.1 eV, and their lifetimes, which would smooth peaks and dips, are left out.", "A reflectance is a flat surface's at normal incidence, and the colour is that of its mirror reflection in daylight. They and ε are means over polarisations. The film is free-standing and has that mean ε, and the sunlight is AM1.5G. The sphere is far smaller than the wavelength, and a value for a range is a mean over photon energy.", "These are the figures of the magnetic order that is given, and can change much with that order. The plasma energy and colour can be far off if the moments are false. Its magnetic order, with its orbitals, has less symmetry than the structure, and so adds to any difference between polarisations. Domains, or warmth, would average that part out.", "The lowest plasmon is taken as the first energy at which ε₁ rises through zero with an ε₂ under 2, or under 5 if that zero is sharp. The strongest peak of energy loss can lie far higher. Over 8 eV ε₁ often grazes zero, so the plasmon can be many eV wide, and another zero could have counted. Its energy hasn't been tested against measurement.", "The remaining notes are on the crystal's structure and ground state.", "r²SCAN can give a metal moments that are too large, or that the real one lacks, and can choose the wrong order."], "caution": "The crystal's structure or ground state is in some doubt; see the notes after the results.", "structure": {"cell": {"a": 2.834}, "sites": [["Co", "1a", 0, 0, 0], ["Al", "1b", 0.5, 0.5, 0.5]], "relaxed_in": "r²SCAN", "starting_structure": "a calculated one from the Materials Project"}, "values": {"unscreened_plasma_energy_of_free_electrons_eV": 4.26, "polarisation_of_plasmon_and_onset": "in the direction in which the crystal conducts best", "lowest_plasmon_eV": 19.43, "interband_onset_eV": null, "reflectance_percent": {"450 nm": 40, "550 nm": 50, "633 nm": 52, "650 nm": 51}, "permittivity_at_633_nm": {"ε1": 2.1, "ε2": 20}, "interband_ε2": {"0.5 eV": 22, "0.75 eV": 22, "1 eV": 20, "1.25 eV": 21, "1.5 eV": 18, "2 eV": 19, "3 eV": 10, "5 eV": 8.3}, "colour_CIELAB": {"L*": 76, "a*": -1, "b*": 9, "C*": 9}, "sunlight_absorbed_by_an_opaque_piece_percent": 49, "daylight_through_a_10_nm_film_percent": 28, "width_of_hyperbolic_range_eV": null, "absorption_of_a_small_sphere_in_water_um2_per_um3": {"400 to 700 nm": 18, "700 to 1350 nm": 6.3}, "mean_interband_ε2_from_800_to_2500_nm": 21}, "ground_state": {"method": "r²SCAN", "program": "dft", "energy_above_hull_meV_per_atom": 0, "magnetic_order": "antiferromagnetic"}, "notes_on_the_results": {"notes": ["The DFT code found the electrons' ground state again for the spectrum, with its own PAW datasets, at the structure that an earlier build had relaxed. The spectrum's ε₁ includes, at each photon energy, the part from the empty bands above those that are summed, and from the atoms' cores where their datasets allow that.", "The free electrons' plasma energy is 4.26 eV (4.8 along a, 4.0 at 4° from c and 4.0 at 4° from b). The plasmon is given for light polarised in the direction in which the crystal conducts best. That polarisation's ε₁ first rises through zero at 1.11 eV, but with an ε₂ of 23 that is too damped to count as a plasmon. The lowest zero that is sharp, or has little loss, is the plasmon at 19.43 eV.", "Up to 8 eV, the mean ε₂ of the transitions between bands has local peaks of 23 at 0.6 eV, 16 at 5.4 eV and 11 at 6.7 eV. For light polarised in the direction in which the crystal conducts best, the ε₂ of the transitions between bands is already over 1 at 0.3 eV, the lowest energy that is looked at, so no onset is given. A clear window, in which it stays under 1 just above the plasmon, is looked for only where the plasmon lies under 5 eV.", "At 633 nm, by axis, ε is −0.48 + 17i along a, 3.3 + 21i along b and 3.3 + 21i along c.", "Between 0.5 and 5 eV, a small sphere of it in water absorbs with its most prominent peak at 3.60 eV, where its cross-section for each volume is 41 μm² per μm³ and ε is −0.64 + 6.3i for the polarisation that absorbs most. The sphere's plasmon needs ε₁ near −3.5 and a small ε₂.", "From 2.56 eV to 2.96 eV, ε₁ is negative for one polarisation and positive for another, and that is the widest of several such stretches. But to count as hyperbolic it has to be larger in size than ε₂ in both, and no such range is 0.05 eV wide. Within that stretch it comes nearest at 2.66 eV, where ε is −1.5 + 12i along a and 1.2 + 9.5i along b.", "The order of its spins splits polarisations that the structure makes alike, so its contrast between polarisations and any hyperbolic range may owe something to that order, and aren't given as values.", "ε₁ only grazes zero at the plasmon of 19.43 eV, so a small change in ε₁ would remove that crossing. At energies just above the plasmon it stays under 0.02, and it turns negative again at 19.89 eV. Its widest positive stretch after that is from 20.10 eV to the spectrum's end, at 24.00 eV.", "The remaining notes are on the crystal's structure and ground state.", "In its magnetic order, a distortion strains the crystal by up to 1.7%, which is averaged out in the structure that is given."]}, "run_times": {"this_property": ["r²SCAN single point with independent-particle optics (4 atoms, 5,488 k-points, 27 empty bands, k·p interpolation between the k-points, spin-polarised): 56 s on 16 vCPUs (Intel Xeon)."]}}